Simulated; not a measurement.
{"formula": "KBi2Cl8", "space_group": "Cmmm", "property": "relaxed structure and formation energy", "method": {"name": "r²SCAN+rVV10", "program": "dft"}, "notes": ["A learned potential took the relaxation's first steps, and DFT finished it. No distortion of lower symmetry was looked for, except any that an order of spins or orbitals brings, so the crystal may be unstable against one.", "The values with spin–orbit coupling rest on a further run, with no atom moved. All the others leave it out. In our tests on four compounds of Pb, formation energies lay 0.12 eV per atom below measured enthalpies on average without the coupling, and 0.03 below with it.", "The hull is built from a list of measured and predicted phases of these elements, in the same method. Most of those were relaxed by a learned potential and then loosely by DFT, which in a few left the potential's cell as it was.", "Without spin–orbit coupling, which lowers free atoms of Tl, Pb, Bi and Po, the cohesive energy is too high.", "The states at the Fermi level are averaged over about 0.1 eV.", "A label such as Cl1 counts that element's sites, in the structure's order.", "The formation energy is relative to bcc K, rhombohedral Bi and Cl₂ molecules.", "Our list of phases has no other structure of this formula, so none was compared."], "caution": "Some of these results are doubtful; see the notes after them.", "values": {"formation_energy_eV_per_atom": -1.306, "energy_above_hull_meV_per_atom": 51, "cohesive_energy_eV_per_atom": 2.81, "band_gap_eV": 0.0, "states_at_fermi_level_per_eV_per_atom": 0.04, "unenhanced_sommerfeld_coefficient_mJ_per_K2_per_mol_of_atoms": 0.1, "density_g_per_cm3": 4.06, "volume_Å3_per_atom": 27.54, "magnetic_order": "none", "formation_energy_with_spin_orbit_eV_per_atom": -1.224, "band_gap_with_spin_orbit_eV": 0.0, "states_at_fermi_level_with_spin_orbit_per_eV_per_atom": 0.04, "dimensions_of_bonding": 3, "is_polar": false, "nearest_neighbours_Å": {"Cl–Cl": 2.59, "Bi–Cl": 2.72, "K–Cl": 3.32}, "neighbours": {"K": "10 Cl (2 at 3.32 and 8 at 3.56 Å)", "Bi": "8 Cl at 2.72 to 3.04 Å [BiCl₈ triangular dodecahedron]", "Cl1": "2 Bi at 2.72 Å (153° apart) and 1 K at 3.32 Å", "Cl2": "2 Cl at 2.59 and 2.70 Å (180° apart) and 2 Bi at 3.04 Å", "Cl3": "2 Bi at 2.74 and 2.84 Å (106° apart) and 2 K at 3.56 Å"}, "lowest_mixture_of_other_formulas": [{"formula": "BiCl3", "space_group": "Cmc2_1", "share_of_atoms": 0.545, "formation_energy_eV_per_atom": -1.23, "structure_is_from": "our own calculations"}, {"formula": "K2BiCl5", "space_group": "Pnma", "share_of_atoms": 0.364, "formation_energy_eV_per_atom": -1.835, "structure_is_from": "Alexandria"}, {"formula": "Cl2", "space_group": "Cmce", "share_of_atoms": 0.091, "formation_energy_eV_per_atom": -0.207, "structure_is_from": "the Materials Project"}], "energy_above_that_mixture_meV_per_atom": 51}, "structure": {"cell": {"a": 8.571, "b": 13.368, "c": 5.288}, "sites": [["K", "2a", 0, 0, 0], ["Bi", "4j", 0, 0.2962, 0.5], ["Cl", "4i", 0, 0.2484, 0], ["Cl", "4l", 0, 0.5, 0.2445], ["Cl", "8q", 0.1888, 0.1313, 0.5]], "relaxed_in": "r²SCAN+rVV10", "before_relaxation": {"source": "a calculated one from the Alexandria database", "space_group": "Cmmm", "cell": {"a": 8.719, "b": 13.677, "c": 5.342}, "sites": [["K", "2a", 0, 0, 0], ["Bi", "4j", 0, 0.2959, 0.5], ["Cl", "4i", 0, 0.2488, 0], ["Cl", "4l", 0, 0.5, 0.2457], ["Cl", "8q", 0.1887, 0.1343, 0.5]]}}, "notes_on_the_results": {"notes": ["Through its 8 Cl, Bi shares edges with 3 Bi, and corners with 2 Bi. That count leaves out K.", "No moments survive from a start with parallel spins. The first, coarse run had moments, which died in the relaxation.", "Its Fermi level lies about 1.3 eV below a gap of about 0.6 eV, with 1 hole between them for every 11 atoms.", "By the formula's charges, its Bi has a partly filled s shell, so in the real crystal those ions may split into two valences and open a gap. In our tests BaBiO₃, SrBiO₃ and BiO₂ were metals with one Bi site, but had gaps in lower forms with two."], "on_the_method": {"known_error": "On compounds with a large volume per atom in our tests, it missed measured formation enthalpies by 0.06 eV per atom and volumes by 1.7% on average. Its competing phases and elements may have used any of our builds. Put on one zero, their energies agreed within 0.13 meV per atom in nine of ten, but about one magnetic run in fifty ended in another state."}}, "run_times": {"relaxation_and_ground_state": ["The learned potential PET-MAD, first guess at the structure, which DFT may not use (11 atoms): 7 s on 4 vCPUs (AMD EPYC).", "r²SCAN+rVV10 single point, 3 runs (11 atoms): from 4 s (72 k-points, light settings) to 7 s (72 k-points, spin-polarised, light settings) on 4 vCPUs (AMD EPYC), summing to 17 s.", "r²SCAN+rVV10 relaxation, 3 runs (11 atoms): from 6 s (300 k-points, 2 steps) to 29 s (120 k-points, spin-polarised, 7 steps) on 16 vCPUs, summing to 56 s.", "r²SCAN+rVV10 single point with band energies (11 atoms, 150 k-points, bands at 141 k-points): 6 s on 16 vCPUs (AMD EPYC).", "r²SCAN+rVV10 single point with density of states (11 atoms, 90 k-points, 720-point k-mesh for the density of states): 9 s on 16 vCPUs (AMD EPYC).", "r²SCAN+rVV10+SOC single point with density of states (11 atoms, 90 k-points, 720-point k-mesh for the density of states): 24 s on 16 vCPUs (Intel Xeon).", "Together these used 27 vCPU-minutes."]}}